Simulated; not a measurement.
{"formula": "Mg3PN", "space_group": "Pnma", "property": "spin–orbit splittings at the band edges", "method": {"name": "r²SCAN with spin–orbit coupling", "program": "our DFT code", "known_error": "In our tests on 11 semiconductors with no atom heavier than tellurium, r²SCAN's split-off energies were typically 5% under the measured ones (in Carrier and Wei, arXiv:cond-mat/0403409), while its gaps are usually too narrow, and its spin splittings have had only one test against measurement (Sakano et al., arXiv:1205.3005)."}, "notes": ["The bands, and so the gap, were made self-consistent with spin–orbit coupling, with no atom moved.", "The crystal has an inversion, which with time reversal keeps every level twofold, so no band's spins are split.", "The remaining notes are on the crystal's structure and ground state.", "The gap in r²SCAN is typically 20 to 30% too narrow, by our tests."], "structure": {"cell": {"a": 5.885, "b": 8.312, "c": 5.894}, "sites": [["Mg", "4c", 0.0122, 0.25, 0.0571], ["Mg", "8d", 0.2182, 0.0297, 0.7183], ["P", "4c", 0.4798, 0.25, 0.9976], ["N", "4a", 0, 0, 0]], "relaxed_in": "r²SCAN", "starting_structure": "a calculated one from the Alexandria database"}, "values": {"r²SCAN_gap_without_the_coupling_eV": 2.05, "r²SCAN_gap_with_the_coupling_eV": 2.05, "valence_top_at": "Γ", "conduction_bottom_at": "Γ", "valence_spin_splitting_meV": 0, "valence_spin_splitting_coefficient_α_eV_Å": 0, "conduction_spin_splitting_meV": 0, "conduction_spin_splitting_coefficient_α_eV_Å": 0}, "ground_state": {"method": "r²SCAN", "program": "our DFT code", "energy_above_hull_meV_per_atom": 0, "magnetic_order": "none"}, "notes_on_the_results": {"notes": ["Without the coupling, the valence edge at Γ has three levels within 132 meV. With it, the second pair of levels there lies 75 meV lower than the first, and the third 141 meV lower. The closest fit to one threefold level has a split-off energy of 42 meV. That doesn't count as a value, since unrelated levels can fit so small an energy by chance.", "Without the coupling, the conduction edge at Γ has three levels within 288 meV. With it, the second pair of levels there lies 107 meV higher than the first, and the third 288 meV higher. The closest fit to one threefold level has a split-off energy of 4.5 meV. That doesn't count as a value, since unrelated levels can fit so small an energy by chance.", "The remaining notes are on the crystal's structure and ground state.", "Only estimates put some other structures of this formula higher, so one may still be lower. They rest on stored DFT results in ABINIT's r²SCAN and VASP's r²SCAN+rVV10, shifted by a fit to the scale of our DFT code's r²SCAN. Only the shift depends on structures that a learned potential relaxed."]}, "run_times": {"this_property": ["Our DFT code, r²SCAN+SOC single point with band energies (20 atoms, 36 k-points, with a search for the band edges over many further k-points): 11 s on 16 vCPUs (AMD EPYC)."]}}